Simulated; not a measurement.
{"formula": "TbSeI", "space_group": "Pmmn", "property": "effective masses", "method": {"name": "r²SCAN+rVV10 without spin–orbit coupling or phonons, as the bare bands' conductivity masses, averaged over each edge's carriers at 300 K", "program": "Our DFT code and BoltzTraP2 26.3.1", "known_error": "We have no test with 4f electrons in the core, and in our tests against HSE06 with spin–orbit coupling, r²SCAN's mean masses were 8% off for the electrons of 12 semiconductors and 13% off for the holes of nine, which were mostly too light."}, "notes": ["The layers lie in the ab plane.", "A carrier's mass is the harmonic mean over directions.", "The distance to the next band is the least at one k-point, among the states within 0.1 eV of the edge.", "Spin–orbit coupling on its heavy atoms can change the masses markedly.", "Real 4f levels, which are left out, can lie within the gap, and then take the place of a band edge.", "Coordinates of k are in the reciprocal axes of the conventional cell.", "The remaining notes are on the crystal's structure and ground state.", "Tb is calculated as trivalent, with its 4f electrons held in the core, so their moment and levels are left out. Its PAW file is pslibrary's, regenerated with an added f projector that was set by agreement with VASP.", "The gap in r²SCAN+rVV10 is usually too narrow, but the 4f levels that are left out, above all Pr's and Tb's, can really lie inside a wide gap, and make the real one narrower still.", "With spin–orbit coupling a gap in r²SCAN+rVV10 is usually too narrow, so it needn't be nearer the real one than the gap without.", "The ground state's values with spin–orbit coupling are our DFT code's without it, plus the changes that VASP finds in r²SCAN, since our DFT code can't add it with our PAW files that hold 4f electrons in the core."], "caution": "Some of these results are doubtful; see the notes after them.", "structure": {"origin_choice": 2, "cell": {"a": 4.235, "b": 5.643, "c": 8.85}, "sites": [["Tb", "2a", 0.25, 0.25, 0.1272], ["Se", "2b", 0.25, 0.75, 0.091], ["I", "2b", 0.25, 0.75, 0.6268]], "relaxed_in": "r²SCAN+rVV10", "starting_structure": "a calculated one, made by putting other elements into a structure from the Materials Project or the Crystallography Open Database and relaxing it with the learned potential PET-OMat"}, "values": {"electron_mass_mₑ": 0.82, "electron_masses_by_direction_mₑ": {"along a": 0.46, "along c": 1.2, "along b": 1.5}, "electron_mass_within_layers_mₑ": 0.71, "electron_density_of_states_mass_mₑ": 1.1, "effective_density_of_conduction_states_at_300_K_per_cm3": 3e+19, "conduction_bottom_at": "Γ", "distance_to_the_next_conduction_band_eV": 0.0, "hole_mass_mₑ": 0.87, "hole_masses_by_direction_mₑ": {"along b": 0.73, "along a": 0.94, "along c": 0.97}, "hole_mass_within_layers_mₑ": 0.82, "hole_density_of_states_mass_mₑ": 1.6, "effective_density_of_valence_states_at_300_K_per_cm3": 5.2e+19, "valence_top_at": "near k = (0, 0.33, 0.5)", "distance_to_the_next_valence_band_eV": 0.0}, "ground_state": {"method": "r²SCAN+rVV10", "program": "our DFT code", "energy_above_hull_meV_per_atom": 0, "magnetic_order_without_4f_moments": "none"}, "notes_on_the_results": {"notes": ["HSE06 puts the valence top at Γ, so the holes' masses may differ from these.", "The remaining notes are on the crystal's structure and ground state.", "The ground state's band edges weren't searched for again with spin–orbit coupling, so its gap with that may be too wide."]}, "run_times": {"this_property": ["Our DFT code, r²SCAN+rVV10 single point with band energies, 2 runs (6 atoms, 48 k-points): 14 s (bands at 1 k-point) and 20 s (bands at 60 k-points) on 4 vCPUs (Intel Xeon).", "Our DFT code, r²SCAN+rVV10 single point with band energies, 5 runs (6 atoms, 48 k-points): from 8 s (bands at 256 k-points) to 19 s (bands at 320 k-points) on 16 vCPUs (Intel Xeon), summing to 59 s.", "BoltzTraP2, band interpolation and Boltzmann transport (6 atoms, 5 bands, 792 irreducible k-points): 27 s on 4 vCPUs (Intel Xeon).", "Together these used 20 vCPU-minutes."]}}